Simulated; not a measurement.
{"formula": "ZrAg", "space_group": "P4/nmm", "property": "electric field gradients and quadrupole couplings", "method": {"name": "r²SCAN", "program": "dft", "known_error": "In our tests on 74 crystals, 83 quadrupole couplings of various elements lay typically 10% from the measured ones, and within 25% four times in five, though small ones can be far off."}, "notes": ["The gradients are for atoms at rest. Vzz is the tensor's principal value of largest size. A coupling is the size of eQVzz/h, for the isotope's tabulated quadrupole moment Q (Stone, IAEA, INDC(NDS)-0833, 2021)."], "caution": "Some of these results are doubtful; see the notes after them.", "structure": {"origin_choice": 2, "cell": {"a": 3.48, "c": 6.607}, "sites": [["Zr", "2c", 0.25, 0.25, 0.1443], ["Ag", "2c", 0.25, 0.25, 0.6128]], "relaxed_in": "r²SCAN", "starting_structure": "a measured one from the Crystallography Open Database"}, "values": {"sites": {"Zr": {"Vzz_1e21_V_per_m2": 5.08, "asymmetry": 0.0, "Vzz_axis": "along c (towards a neighbouring Ag)", "isotope": "91Zr", "quadrupole_coupling_size_MHz": 21.6, "highest_NQR_line_MHz": 6.49}, "Ag": {"Vzz_1e21_V_per_m2": -4.11, "asymmetry": 0.0}}}, "ground_state": {"method": "r²SCAN", "program": "dft", "energy_above_hull_meV_per_atom": 0, "magnetic_order": "none"}, "notes_on_the_results": {"notes": ["At Ag, a coarser mesh of k-points may change the gradient by up to a quarter, or by 0.04 × 10²¹ V/m² where it is small."]}, "run_times": {"this_property": ["r²SCAN single point with electric field gradients (4 atoms, 12,288 k-points): 9 s on 16 vCPUs (AMD EPYC).", "r²SCAN single point with electric field gradients (4 atoms, 5,054 k-points): 12 s on 4 vCPUs (AMD EPYC).", "Together these used 3.2 vCPU-minutes."]}}